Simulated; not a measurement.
{"formula": "TaCo2Rh", "space_group": "P4/mmm", "property": "magnetic ground state among collinear orders", "method": {"name": "r²SCAN", "program": "dft", "known_error": "On metals of V to Ni other than oxides and halides in our tests, it told rightly whether a magnet has a net moment or is an antiferromagnet in 82 of 96, made strong magnets' net moments 14% too large on average, and gave moments to 13 of 22 that have no magnetic order. Its competing phases and elements may have used any of our builds. Put on one zero, their energies agreed within 0.13 meV per atom in nine of ten, but about one magnetic run in fifty ended in another state."}, "notes": ["The moments are spins alone, and a site's is that within a sphere whose radius is about 0.4 of its atom's shortest bond.", "The values with spin–orbit coupling rest on a further run, with no atom moved and the spins started along c. All the others leave it out.", "Moments that are too large can reverse the polarisation's sign, as they do in iron.", "r²SCAN puts the magnetic metals Cr, Fe and Co too low in energy beside many of their compounds, so one that has been made can seem unstable, most of all where that element is among its competing phases.", "In our tests r²SCAN made most magnetic metals' net moments too large, a few by over half. A weak moment can be several times too large, and even a large one may not be real."], "caution": "Some of these results are doubtful; see the notes after them.", "values": {"magnetic_order": "ferromagnetic", "kind_of_order_is_decided_in_this_method": true, "net_moment_μB_per_formula_unit": 1.81, "magnetisation_T": 0.41, "site_moments_μB": {"Ta": -0.3, "Co": 1.23, "Rh": 0.04}, "spin_polarisation_at_fermi_level_percent": -87, "with_spin_orbit": {"sizes_of_spin_moments_μB": {"Ta": 0.29, "Co": 1.23}, "net_spin_moment_μB_per_formula_unit": 1.82}, "without_it_on_the_same_k_points": {"sizes_of_spin_moments_μB": {"Ta": 0.3, "Co": 1.23}, "net_spin_moment_μB_per_formula_unit": 1.81}, "list_of_orders": [{"order": "parallel spins", "energy_meV_per_magnetic_atom": 0}, {"order": "spins opposed in none of the Co–Co pairs at 2.62 Å, none at 3.70 Å and half at 3.78 Å", "energy_meV_per_magnetic_atom": 9.1}, {"order": "spins opposed in none of the Co–Co pairs at 2.62 Å, none at 3.70 Å and all at 3.78 Å", "energy_meV_per_magnetic_atom": 31}, {"order": "spins opposed in half of the Co–Co pairs at 2.62 Å, half at 3.70 Å and all at 3.78 Å", "energy_meV_per_magnetic_atom": 38}, {"order": "spins opposed in all of the Co–Co pairs at 2.62 Å, none at 3.70 Å and all at 3.78 Å", "energy_meV_per_magnetic_atom": 66}]}, "structure": {"cell": {"a": 3.701, "c": 3.782}, "sites": [["Ta", "1a", 0, 0, 0], ["Co", "2e", 0, 0.5, 0.5], ["Rh", "1c", 0.5, 0.5, 0]], "relaxed_in": "r²SCAN", "starting_structure": "a calculated one from the Alexandria database"}, "ground_state": {"method": "r²SCAN", "program": "dft", "energy_above_hull_meV_per_atom": 27}, "notes_on_the_results": {"notes": ["By their coarse meshes of k-points, the list's energies can be several meV off.", "The polarisation is averaged over about 0.1 eV, and is negative since it favours the minority spin.", "The opposed moments on Ta are too small to count in the order's name, and over 0.5 μB they would make it ferrimagnetic.", "This is the lowest state found from 11 collinear starts. The list's distances and energies, per Co, are from rougher runs with fewer k-points, on the structure relaxed from parallel spins. With the two compared states relaxed and with the full k-points, the best other state lies 9.5 meV per Co higher. The best other state turns over less often than the simplest orders do, as with two layers up and two down, or unevenly, as with one spin in four. Against parallel spins, the lowest of the simplest lies at +32 meV per Co with the full k-points. The list leaves out further states, from +48 up."]}}